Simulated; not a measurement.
{"formula": "ZrAuAl", "space_group": "Pnma", "property": "magnetic ground state among collinear orders", "method": {"name": "r²SCAN", "program": "dft", "known_error": "On metals with no moment on V to Ni or in an f shell in our tests, it told rightly whether a magnet has a net moment or is an antiferromagnet in 4 of 7, gave moments to 7 of 18 that have no magnetic order, and made weak magnets' moments several times too large. Its competing phases and elements may have used any of our builds. Put on one zero, their energies agreed within 0.13 meV per atom in nine of ten, but about one magnetic run in fifty ended in another state."}, "notes": ["The moments are spins alone, and a site's is that within a sphere whose radius is about 0.4 of its atom's shortest bond.", "The values with spin–orbit coupling rest on a further run, with no atom moved and the spins started along c. All the others leave it out.", "The polarisation is averaged over about 0.1 eV."], "caution": "Some of these results are doubtful; see the notes after them.", "values": {"magnetic_order": "ferromagnetic", "kind_of_order_is_decided_in_this_method": true, "net_moment_μB_per_formula_unit": 0.53, "magnetisation_T": 0.11, "site_moments_μB": {"Zr": 0.29, "Au": 0.05}, "spin_polarisation_at_fermi_level_percent": 20, "with_spin_orbit": {"sizes_of_spin_moments_μB": {"Zr": 0.28}, "net_spin_moment_μB_per_formula_unit": 0.51}, "without_it_on_the_same_k_points": {"sizes_of_spin_moments_μB": {"Zr": 0.29}, "net_spin_moment_μB_per_formula_unit": 0.53}, "list_of_orders": [{"order": "parallel spins", "energy_meV_per_magnetic_atom": 0}, {"order": "spins opposed in none of the Zr–Zr pairs at 3.44 Å and half at 3.78 Å", "energy_meV_per_magnetic_atom": 11.7}, {"order": "spins opposed in half of the Zr–Zr pairs at 3.44 Å and none at 3.78 Å", "energy_meV_per_magnetic_atom": 14.7}, {"order": "no moments", "energy_meV_per_magnetic_atom": 23}]}, "structure": {"cell": {"a": 6.74, "b": 4.311, "c": 7.631}, "sites": [["Zr", "4c", 0.0057, 0.25, 0.2035], ["Au", "4c", 0.2894, 0.25, 0.9098], ["Al", "4c", 0.1905, 0.25, 0.5846]], "relaxed_in": "r²SCAN", "starting_structure": "a calculated one from the Alexandria database"}, "ground_state": {"method": "r²SCAN", "program": "dft", "energy_above_hull_meV_per_atom": 0}, "notes_on_the_results": {"notes": ["By their coarse meshes of k-points, the list's energies can be several meV off.", "DFT often gives a metal weak moments that the real one lacks, so this one's may not be real.", "This is the lowest state found from ten collinear starts. The list's distances and energies, per Zr, are from rougher runs with fewer k-points, on the structure relaxed from parallel spins. With the two compared states relaxed and with the full k-points, the best other state of short period (spins opposed in half of the pairs at 3.44 Å and none at 3.78 Å) lies 13.2 meV per Zr higher. An order that turns over less often, as with two layers up and two down, or unevenly, as with one spin in four, lies closer to parallel spins, at +8.9 meV per Zr with the full k-points, but isn't counted as the best other state."]}}